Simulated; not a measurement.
{"material": "amorphous Al₄₄Hf₃₇Mg₁₉ oxide", "family": "amorphous high-κ oxides", "design": {"base": "Al", "second": "Mg", "second_percent": 19, "third": "Hf", "third_percent": 37, "fourth": null, "fourth_percent": 0, "nitrogen": 0}, "nominal_atomic_percent": {"Al": 16.99, "Hf": 14.29, "Mg": 7.34, "O": 61.39}, "method": "The learned potential PET-MAD-S 1.6 cooled 6 melts of about 100 atoms (starting temperature 3800 to 4200 K) at 83 to 93 K/ps, with its pressure corrected to DFT's, to 45% of their starting temperature, and then to 300 K in a few ps. r²SCAN+rVV10 then relaxed each glass's atoms and volume at 0 K. Springs kept the hot anions from pairing. So fast a quench leaves more disorder than a real glass has, and the composition may really crystallise or unmix. VASP then calculated the cells in r²SCAN+rVV10 at one k-point, without spin. A cell counts as relaxed if no force is over 0.15 eV/Å. A learned potential proposes how the ions follow a strain or a field, and directions in which it slides are pinned. That can leave one cell's modulus a fifth too high. The moduli are Voigt's averages, an upper bound. Neighbours are counted within 1.32 times the cation's usual distance to its three nearest anions, and their means are over the cations. The mean bond length averages each kind of bond's median. The formation energy is from the elements' crystals and molecules, whose runs had their own cutoff and k-meshes, with no correction. The electrons' responses are plain r²SCAN's. The spectrum is of independent electrons on a finer mesh, with the empty bands raised by HSE06's shift. Tauc's line is fitted where α is 30,000 to 200,000 per cm, and no gap is given where it ends well below the cells' lowest transitions. The index is at 633 nm, from ε∞ in a finite field, with that spectrum's dispersion.", "check_against_measurements": {"summary": "Against measurements on dense films and bulk glasses of oxides and oxynitrides, this method's mean error, and its root-mean-square error in a change, were: density 1% low and 5% (45 cases); Young's modulus 18% low and 21% (29 cases); index 1% high and 3% (34 cases); dielectric constant κ 3% low and 37% (76 cases); Tauc gap 13% low and 23% (31 cases, and 1 with no value). Over amorphous materials of all sorts, they were 1% high and 2% for 50 bond lengths, and 1% high and 13% for 53 coordination numbers. No formation energy or thermal conductivity was compared.", "properties": {"density": {"bar": "met", "least_change_taken_as_resolved": "12%"}, "Young's modulus": {"bar": "missed, with an error in a change of 21% (23% among films), against a bar of 11% and 64% for predicting no change", "least_change_taken_as_resolved": "26%"}, "refractive index": {"bar": "missed, with an error in a change of 4.1% among films, against a bar of 3.5% and 19% for predicting no change", "least_change_taken_as_resolved": "7%"}, "dielectric constant κ": {"bar": "missed, with an error in a change of 37% (45% among films), against a bar of 15% and 90% for predicting no change", "least_change_taken_as_resolved": "57%"}, "Tauc gap": {"bar": "missed, with an error in a change of 23%, against a bar of 9% and 39% for predicting no change", "least_change_taken_as_resolved": "26%"}, "mean bond length": {"bar": "missed, with an error in a change of 2.7% among films, against a bar of 2% and 22% for predicting no change", "least_change_taken_as_resolved": "4%"}, "mean coordination number": {"bar": "missed, with an error in a change of 13% (15% among films), against a bar of 10% and 69% for predicting no change", "least_change_taken_as_resolved": "17%"}}}, "density_g_per_cm3": {"mean": 6.012, "standard_error": 0.047, "cells": 6}, "youngs_modulus_gpa": {"mean": 149.738, "standard_error": 4.582, "cells": 6}, "refractive_index": {"mean": 1.867, "standard_error": 0.006, "cells": 4}, "static_dielectric_constant": {"mean": 13.097, "standard_error": 0.288, "cells": 4}, "tauc_gap_ev": {"mean": 5.74, "standard_error": 0.068, "cells": 4}, "mean_coordination": {"mean": 5.303, "standard_error": 0.031, "cells": 6}, "mean_bond_length_angstrom": {"mean": 1.981, "standard_error": 0.003, "cells": 6}, "formation_energy_ev_per_atom": {"mean": -3.382, "standard_error": 0.007, "cells": 6}, "reuss_lower_bound_on_youngs_modulus_gpa": 140.408, "neighbours": {"Al": {"O": {"number": 4.637, "median_distance_angstrom": 1.813}}, "Hf": {"O": {"number": 6.176, "median_distance_angstrom": 2.101}}, "Mg": {"O": {"number": 5.159, "median_distance_angstrom": 2.051}}, "O": {"Al": {"number": 1.289, "median_distance_angstrom": 1.813}, "Hf": {"number": 1.431, "median_distance_angstrom": 2.101}, "Mg": {"number": 0.619, "median_distance_angstrom": 2.051}}}, "spectrum": {"note": "Near and below the gap it includes the defect states that so fast a quench leaves.", "photon_energy_ev": [4.7, 5.2, 5.7, 6.2, 6.7, 7.2, 7.7, 8.2, 8.7], "epsilon_2": [0.0, 0.007, 0.043, 0.21, 0.676, 1.586, 2.604, 3.257, 3.533]}, "notes_on_the_results": {"remarks": ["HSE06's highest filled and lowest empty levels at Γ, which may be a defect's, lie 5.48, 4.80, 5.65, 5.18 eV apart in the cells. It puts the six levels on each side of the gap 1.14 eV further apart, on average, than r²SCAN does.", "Tauc's line is fitted to the cells' mean r²SCAN spectrum of independent electrons, raised by that much, where α is 30,000 to 200,000 cm⁻¹. α first reaches 10,000 cm⁻¹ at 5.85 eV and 100,000 cm⁻¹ at 6.75 eV.", "The cells' own indices are 1.878, 1.852, 1.861, 1.877, and those cells' mean density is 6.066 g/cm³."]}, "run_times": ["melt and quench on the learned potential PET-MAD-S 1.6 (with VASP's single points, to correct its pressure), 6 runs (96 to 104 atoms): 7,247 to 7,843 s each on 4 vCPUs (AMD EPYC).", "r²SCAN+rVV10 relaxation in VASP, 6 runs (96 to 104 atoms): 336 to 429 s each on 16 vCPUs (AMD EPYC).", "r²SCAN response to a field in VASP, 4 runs (96 to 104 atoms): 905 to 1,572 s each on 16 vCPUs (AMD EPYC, Intel Xeon).", "r²SCAN+rVV10 force constants in VASP, 4 runs (96 to 104 atoms): 483 to 888 s each on 16 vCPUs (AMD EPYC, Intel Xeon).", "r²SCAN+rVV10 elastic constants in VASP, 6 runs (96 to 104 atoms): 642 to 934 s each on 16 vCPUs (AMD EPYC, Intel Xeon).", "HSE06 levels in VASP, 4 runs (96 to 104 atoms): 144 to 238 s each on 16 vCPUs (AMD EPYC, Intel Xeon).", "r²SCAN optical spectrum in VASP, 4 runs (96 to 104 atoms): 351 to 735 s each on 16 vCPUs (AMD EPYC, Intel Xeon)."]}